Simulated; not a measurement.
{"formula": "Cu3Ru4O12", "space_group": "Im-3", "property": "magnetic ground state among collinear orders", "method": {"name": "r²SCAN", "program": "dft", "known_error": "On oxides and halides that come out as metals without a U in our tests, it told rightly whether a magnet has a net moment or is an antiferromagnet in 25 of 44, and gave moments to 32 of 38 that have no magnetic order. Its competing phases and elements may have used one too. Put on one zero, their energies agreed within 0.13 meV per atom in nine of ten, but about one magnetic run in fifty ended in another state."}, "notes": ["The moments are spins alone, and a site's is that within a sphere whose radius is about 0.4 of its atom's shortest bond. That holds only a third to three quarters of a 4d or 5d ion's spin.", "Without a U, r²SCAN can turn an insulating oxide or halide with moments into a metal.", "r²SCAN can give a metal moments that are too large, or that the real one lacks, and can choose the wrong order."], "caution": "Some of these results are doubtful; see the notes after them.", "structure": {"cell": {"a": 7.341}, "sites": [["Cu", "6b", 0, 0.5, 0.5], ["Ru", "8c", 0.25, 0.25, 0.25], ["O", "24g", 0, 0.1783, 0.3156]], "relaxed_in": "r²SCAN", "starting_structure": "a calculated one from the Alexandria database"}, "values": {"magnetic_order": "ferrimagnetic", "kind_of_order_is_decided_in_this_method": true, "net_moment_μB_per_formula_unit": 7.0, "magnetisation_T": 0.41, "site_moments_μB": {"Cu": -0.33, "Ru": 1.13, "O": 0.16}, "spin_polarisation_at_fermi_level_percent": -97, "whole_band_gap_of_the_insulating_spin_eV": 0.53, "list_of_orders": [{"order": "parallel spins on Ru with Cu opposed", "energy_meV_per_magnetic_atom": 0}, {"order": "parallel spins on Ru with Cu opposed (1.1 μB on only 3/4 of the Ru)", "energy_meV_per_magnetic_atom": 22}, {"order": "spins opposed in 1/3 of the Ru–Ru pairs at 3.67 Å and half at 5.19 Å", "energy_meV_per_magnetic_atom": 30}, {"order": "spins opposed in 1/3 of the Ru–Ru pairs at 3.67 Å and 2/3 at 5.19 Å", "energy_meV_per_magnetic_atom": 46}, {"order": "spins opposed in all of the Ru–Ru pairs at 3.67 Å and none at 5.19 Å (0.7 μB on Ru)", "energy_meV_per_magnetic_atom": 108}]}, "ground_state": {"method": "r²SCAN", "program": "dft", "energy_above_hull_meV_per_atom": 0}, "notes_on_the_results": {"notes": ["By their coarse meshes of k-points, the list's energies can be several meV off.", "The polarisation is averaged over about 0.1 eV, and is negative since it favours the minority spin.", "This is the lowest state found from 11 collinear starts. The list's distances and energies, per Ru, are from rougher runs with fewer k-points, on the structure relaxed from parallel spins. With the two compared states relaxed and with the full k-points, the best other state whose large spins aren't parallel lies 28 meV per Ru higher. The list leaves out further states, from +71 up.", "The Ru ions lie on a symmetry axis and, by a rough count from the net moment, may have their d level partly filled, and no run started from a Jahn–Teller distortion that alternates from ion to ion. So r²SCAN could have missed a gap that needs such a distortion, or an order of the orbitals or charges.", "It is a half-metal, with its gap in the majority spin.", "The ground state leaves out spin–orbit coupling, which is strong on Ru, and can change or remove the moments, and with them the order and any gap."]}}